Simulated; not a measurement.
{"formula": "C2H14Mn2N2O10P2", "space_group": "P1", "property": "infrared spectrum", "method": {"name": "r²SCAN+U+rVV10 (U = 1.7 eV on Mn), from the harmonic vibrations at Γ and the Born charges, with those charges from Berry phases, and with the electronic permittivity in HSE06", "program": "dft", "known_error": "In our tests of r²SCAN on 200 measured infrared and Raman lines of 41 crystals, half of the frequencies were within 1.6% and nine in ten within 7%, soft ones worst, but no intensity was compared with a measurement; none of those tests was on a magnet."}, "notes": ["In our tests HSE06's electronic permittivity was 5% below the measured one in MnO, and 7 to 25% below PBEsol+U's in four oxides.", "By symmetry, the optical modes are 93A, seen in both Raman and infrared spectra.", "Only a few kinds of bond are examined in naming a mode's motion, so it may also stretch others.", "The lines are at their harmonic, transverse frequencies. Stability away from Γ wasn't calculated. Intensities are areas, averaged over directions and for a mole of the formula as it's written. A relative one has the largest as 100. Only the main shares of the kinetic energy are given.", "Harmonic stretches of bonds to H lie several per cent above the real ones.", "The remaining notes are on the crystal's structure and ground state.", "In our tests on oxides of divalent Mn or Ni, the gap in r²SCAN with a U was mostly too narrow, by up to 1.8 eV.", "r²SCAN+U+rVV10 can choose the wrong magnetic order, or give one to a crystal that really has none."], "structure": {"cell": {"a": 4.886, "b": 5.759, "c": 9.879, "alpha": 77.82, "beta": 87.87, "gamma": 85.13}, "sites": [["N", "1a", 0, 0, 0], ["N", "1a", 0.4366, 0.487, 0.9043], ["H", "1a", 0.06, 0.4513, 0.281], ["H", "1a", 0.1515, 0.0295, 0.0651], ["H", "1a", 0.2885, 0.4648, 0.8372], ["H", "1a", 0.4391, 0.0925, 0.6361], ["H", "1a", 0.4407, 0.3413, 0.9892], ["H", "1a", 0.453, 0.6863, 0.0588], ["H", "1a", 0.4763, 0.8533, 0.8857], ["H", "1a", 0.5528, 0.8353, 0.6187], ["H", "1a", 0.6279, 0.4757, 0.8531], ["H", "1a", 0.8102, 1.0078, 0.0505], ["H", "1a", 0.9563, 0.7199, 0.2761], ["H", "1a", 0.9631, 0.6326, 0.0238], ["H", "1a", 0.9907, 0.1434, 0.9136], ["H", "1a", 0.9896, 0.7927, 0.8489], ["Mn", "1a", 0.0677, 0.9798, 0.4753], ["Mn", "1a", 0.5675, 0.4937, 0.4297], ["C", "1a", 0.0657, 0.7725, 0.9536], ["C", "1a", 0.3742, 0.7113, 0.9543], ["P", "1a", 0.5118, 0.0617, 0.2702], ["P", "1a", 0.9946, 0.4323, 0.634], ["O", "1a", 0.3051, 0.4273, 0.6077], ["O", "1a", 0.3602, 0.2651, 0.3323], ["O", "1a", 0.3764, 0.8314, 0.3441], ["O", "1a", 0.3859, 0.9317, 0.6387], ["O", "1a", 0.4677, 0.1018, 0.1133], ["O", "1a", 0.8192, 0.0399, 0.2979], ["O", "1a", 0.8501, 0.6786, 0.566], ["O", "1a", 0.866, 0.2495, 0.5646], ["O", "1a", 0.8974, 0.5665, 0.2661], ["O", "1a", 0.9373, 0.3821, 0.7911]], "relaxed_in": "r²SCAN+U+rVV10 (U = 1.7 eV on Mn)", "starting_structure": "a measured one from the Crystallography Open Database"}, "values": {"infrared_active_lines": 93, "strongest_line_cm-1": 2834, "its_intensity_km_per_mol": 4036, "total_intensity_km_per_mol": 26874, "highest_polar_longitudinal_frequency_cm-1": 3554, "lines": [{"frequency_cm-1": 66, "symmetry": "A", "relative_intensity": 0, "raman_active": true, "kinetic_energy": "O 45%, N 20%, C 18%"}, {"frequency_cm-1": 87, "symmetry": "A", "relative_intensity": 1, "raman_active": true, "kinetic_energy": "C 30%, N 27%, O 19%", "motion": "shifts C₂H₁₀N₂ groups"}, {"frequency_cm-1": 100, "symmetry": "A", "relative_intensity": 0, "raman_active": true, "kinetic_energy": "O 45%, Mn 33%, P 19%"}, {"frequency_cm-1": 116, "symmetry": "A", "relative_intensity": 0, "raman_active": true, "kinetic_energy": "O 43%, Mn 24%"}, {"frequency_cm-1": 128, "symmetry": "A", "relative_intensity": 0, "raman_active": true, "kinetic_energy": "O 69%, Mn 20%"}, {"frequency_cm-1": 128, "symmetry": "A", "relative_intensity": 0, "raman_active": true, "kinetic_energy": "Mn 42%, O 39%"}, {"frequency_cm-1": 138, "symmetry": "A", "relative_intensity": 0, "raman_active": true, "kinetic_energy": "O 53%, Mn 30%"}, {"frequency_cm-1": 151, "symmetry": "A", "relative_intensity": 0, "raman_active": true, "kinetic_energy": "O 56%, H 16%"}, {"frequency_cm-1": 158, "symmetry": "A", "relative_intensity": 2, "raman_active": true, "kinetic_energy": "O 42%, Mn 40%"}, {"frequency_cm-1": 165, "symmetry": "A", "relative_intensity": 1, "raman_active": true, "kinetic_energy": "O 72%"}, {"frequency_cm-1": 168, "symmetry": "A", "relative_intensity": 2, "raman_active": true, "kinetic_energy": "O 36%, C 32%"}, {"frequency_cm-1": 177, "symmetry": "A", "relative_intensity": 3, "raman_active": true, "kinetic_energy": "O 48%"}, {"frequency_cm-1": 182, "symmetry": "A", "relative_intensity": 2, "raman_active": true, "kinetic_energy": "O 38%, N 24%, Mn 16%"}, {"frequency_cm-1": 194, "symmetry": "A", "relative_intensity": 1, "raman_active": true, "kinetic_energy": "O 60%"}, {"frequency_cm-1": 209, "symmetry": "A", "relative_intensity": 1, "raman_active": true, "kinetic_energy": "O 63%"}, {"frequency_cm-1": 214, "symmetry": "A", "relative_intensity": 5, "raman_active": true, "kinetic_energy": "O 51%, Mn 22%"}, {"frequency_cm-1": 217, "symmetry": "A", "relative_intensity": 2, "raman_active": true, "kinetic_energy": "O 55%"}, {"frequency_cm-1": 221, "symmetry": "A", "relative_intensity": 0, "raman_active": true, "kinetic_energy": "O 73%, H 18%", "motion": "shifts H₂O groups"}, {"frequency_cm-1": 228, "symmetry": "A", "relative_intensity": 4, "raman_active": true, "kinetic_energy": "O 66%"}, {"frequency_cm-1": 240, "symmetry": "A", "relative_intensity": 0, "raman_active": true, "kinetic_energy": "O 35%, N 33%, H 21%"}, {"frequency_cm-1": 241, "symmetry": "A", "relative_intensity": 4, "raman_active": true, "kinetic_energy": "O 61%, Mn 18%"}, {"frequency_cm-1": 254, "symmetry": "A", "relative_intensity": 2, "raman_active": true, "kinetic_energy": "O 49%, Mn 19%"}, {"frequency_cm-1": 265, "symmetry": "A", "relative_intensity": 0, "raman_active": true, "kinetic_energy": "O 37%, Mn 27%, N 20%"}, {"frequency_cm-1": 276, "symmetry": "A", "relative_intensity": 1, "raman_active": true, "kinetic_energy": "O 49%"}, {"frequency_cm-1": 287, "symmetry": "A", "relative_intensity": 2, "raman_active": true, "kinetic_energy": "O 57%"}, {"frequency_cm-1": 296, "symmetry": "A", "relative_intensity": 8, "raman_active": true, "kinetic_energy": "Mn 45%, O 35%", "motion": "stretches Mn–O"}, {"frequency_cm-1": 303, "symmetry": "A", "relative_intensity": 3, "raman_active": true, "kinetic_energy": "O 70%, Mn 21%", "motion": "stretches Mn–O"}, {"frequency_cm-1": 312, "symmetry": "A", "relative_intensity": 3, "raman_active": true, "kinetic_energy": "O 52%, Mn 32%", "motion": "stretches Mn–O"}, {"frequency_cm-1": 326, "symmetry": "A", "relative_intensity": 6, "raman_active": true, "kinetic_energy": "N 38%, H 29%, C 20%", "motion": "bends C₂H₁₀N₂ groups"}, {"frequency_cm-1": 412, "symmetry": "A", "relative_intensity": 0, "raman_active": true, "kinetic_energy": "O 95%", "motion": "bends PO₄ groups"}, {"frequency_cm-1": 418, "symmetry": "A", "relative_intensity": 1, "raman_active": true, "kinetic_energy": "O 93%", "motion": "bends PO₄ groups"}, {"frequency_cm-1": 445, "symmetry": "A", "relative_intensity": 0, "raman_active": true, "kinetic_energy": "O 87%", "motion": "bends PO₄ groups"}, {"frequency_cm-1": 448, "symmetry": "A", "relative_intensity": 0, "raman_active": true, "kinetic_energy": "O 75%, H 16%", "motion": "bends PO₄ groups"}, {"frequency_cm-1": 470, "symmetry": "A", "relative_intensity": 1, "raman_active": true, "kinetic_energy": "H 43%, O 29%, N 19%", "motion": "bends C₂H₁₀N₂ groups"}, {"frequency_cm-1": 493, "symmetry": "A", "relative_intensity": 8, "raman_active": true, "kinetic_energy": "H 51%, O 36%"}, {"frequency_cm-1": 501, "symmetry": "A", "relative_intensity": 1, "raman_active": true, "kinetic_energy": "H 48%, N 26%, O 18%", "motion": "bends C₂H₁₀N₂ groups"}, {"frequency_cm-1": 516, "symmetry": "A", "relative_intensity": 7, "raman_active": true, "kinetic_energy": "H 48%, O 36%"}, {"frequency_cm-1": 549, "symmetry": "A", "relative_intensity": 1, "raman_active": true, "kinetic_energy": "O 63%, P 17%, H 15%", "motion": "bends PO₄ groups"}, {"frequency_cm-1": 555, "symmetry": "A", "relative_intensity": 4, "raman_active": true, "kinetic_energy": "O 58%, H 20%, P 19%", "motion": "bends PO₄ groups"}, {"frequency_cm-1": 562, "symmetry": "A", "relative_intensity": 0, "raman_active": true, "kinetic_energy": "H 55%, O 32%"}, {"frequency_cm-1": 565, "symmetry": "A", "relative_intensity": 2, "raman_active": true, "kinetic_energy": "O 63%, P 21%", "motion": "bends PO₄ groups"}, {"frequency_cm-1": 571, "symmetry": "A", "relative_intensity": 2, "raman_active": true, "kinetic_energy": "O 47%, H 34%, P 17%", "motion": "bends PO₄ groups"}, {"frequency_cm-1": 620, "symmetry": "A", "relative_intensity": 5, "raman_active": true, "kinetic_energy": "O 60%, H 21%, P 19%", "motion": "bends PO₄ groups"}, {"frequency_cm-1": 631, "symmetry": "A", "relative_intensity": 1, "raman_active": true, "kinetic_energy": "O 62%, P 20%, H 16%", "motion": "bends PO₄ groups"}, {"frequency_cm-1": 789, "symmetry": "A", "relative_intensity": 12, "raman_active": true, "kinetic_energy": "H 93%", "motion": "turns H₂O groups"}, {"frequency_cm-1": 803, "symmetry": "A", "relative_intensity": 0, "raman_active": true, "kinetic_energy": "H 91%", "motion": "turns H₂O groups"}, {"frequency_cm-1": 821, "symmetry": "A", "relative_intensity": 0, "raman_active": true, "kinetic_energy": "H 92%", "motion": "bends C₂H₁₀N₂ groups"}, {"frequency_cm-1": 860, "symmetry": "A", "relative_intensity": 2, "raman_active": true, "kinetic_energy": "H 94%", "motion": "turns H₂O groups"}, {"frequency_cm-1": 868, "symmetry": "A", "relative_intensity": 2, "raman_active": true, "kinetic_energy": "H 95%", "motion": "turns H₂O groups"}, {"frequency_cm-1": 937, "symmetry": "A", "relative_intensity": 3, "raman_active": true, "kinetic_energy": "O 90%", "motion": "stretches P–O"}, {"frequency_cm-1": 941, "symmetry": "A", "relative_intensity": 5, "raman_active": true, "kinetic_energy": "O 92%", "motion": "stretches P–O"}, {"frequency_cm-1": 949, "symmetry": "A", "relative_intensity": 42, "raman_active": true, "kinetic_energy": "O 61%, P 38%", "motion": "stretches P–O antisymmetrically"}, {"frequency_cm-1": 958, "symmetry": "A", "relative_intensity": 1, "raman_active": true, "kinetic_energy": "C 46%, H 38%"}, {"frequency_cm-1": 970, "symmetry": "A", "relative_intensity": 0, "raman_active": true, "kinetic_energy": "O 55%, P 40%", "motion": "stretches P–O antisymmetrically"}, {"frequency_cm-1": 999, "symmetry": "A", "relative_intensity": 53, "raman_active": true, "kinetic_energy": "O 54%, P 40%", "motion": "stretches P–O antisymmetrically"}, {"frequency_cm-1": 1024, "symmetry": "A", "relative_intensity": 0, "raman_active": true, "kinetic_energy": "H 76%, C 18%", "motion": "bends C₂H₁₀N₂ groups"}, {"frequency_cm-1": 1038, "symmetry": "A", "relative_intensity": 37, "raman_active": true, "kinetic_energy": "O 58%, P 38%", "motion": "stretches P–O antisymmetrically"}, {"frequency_cm-1": 1045, "symmetry": "A", "relative_intensity": 0, "raman_active": true, "kinetic_energy": "C 46%, N 41%", "motion": "stretches C–N"}, {"frequency_cm-1": 1060, "symmetry": "A", "relative_intensity": 1, "raman_active": true, "kinetic_energy": "O 55%, P 37%", "motion": "stretches P–O antisymmetrically"}, {"frequency_cm-1": 1072, "symmetry": "A", "relative_intensity": 1, "raman_active": true, "kinetic_energy": "C 43%, N 20%, H 18%"}, {"frequency_cm-1": 1102, "symmetry": "A", "relative_intensity": 2, "raman_active": true, "kinetic_energy": "O 43%, P 33%", "motion": "stretches P–O antisymmetrically"}, {"frequency_cm-1": 1139, "symmetry": "A", "relative_intensity": 3, "raman_active": true, "kinetic_energy": "H 93%", "motion": "bends C₂H₁₀N₂ groups"}, {"frequency_cm-1": 1156, "symmetry": "A", "relative_intensity": 1, "raman_active": true, "kinetic_energy": "H 87%", "motion": "bends C₂H₁₀N₂ groups"}, {"frequency_cm-1": 1248, "symmetry": "A", "relative_intensity": 0, "raman_active": true, "kinetic_energy": "H 61%, C 26%", "motion": "bends C₂H₁₀N₂ groups"}, {"frequency_cm-1": 1276, "symmetry": "A", "relative_intensity": 0, "raman_active": true, "kinetic_energy": "H 68%, C 23%", "motion": "bends C₂H₁₀N₂ groups"}, {"frequency_cm-1": 1354, "symmetry": "A", "relative_intensity": 0, "raman_active": true, "kinetic_energy": "H 94%", "motion": "bends C₂H₁₀N₂ groups"}, {"frequency_cm-1": 1363, "symmetry": "A", "relative_intensity": 0, "raman_active": true, "kinetic_energy": "H 82%", "motion": "bends C₂H₁₀N₂ groups"}, {"frequency_cm-1": 1383, "symmetry": "A", "relative_intensity": 0, "raman_active": true, "kinetic_energy": "H 77%, C 17%", "motion": "bends C₂H₁₀N₂ groups"}, {"frequency_cm-1": 1446, "symmetry": "A", "relative_intensity": 0, "raman_active": true, "kinetic_energy": "H 70%, C 29%", "motion": "bends C₂H₁₀N₂ groups"}, {"frequency_cm-1": 1482, "symmetry": "A", "relative_intensity": 0, "raman_active": true, "kinetic_energy": "H 94%", "motion": "bends C₂H₁₀N₂ groups"}, {"frequency_cm-1": 1488, "symmetry": "A", "relative_intensity": 0, "raman_active": true, "kinetic_energy": "H 93%", "motion": "bends C₂H₁₀N₂ groups"}, {"frequency_cm-1": 1590, "symmetry": "A", "relative_intensity": 4, "raman_active": true, "kinetic_energy": "H 91%"}, {"frequency_cm-1": 1595, "symmetry": "A", "relative_intensity": 1, "raman_active": true, "kinetic_energy": "H 92%", "motion": "bends H₂O groups"}, {"frequency_cm-1": 1601, "symmetry": "A", "relative_intensity": 5, "raman_active": true, "kinetic_energy": "H 92%", "motion": "bends H₂O groups"}, {"frequency_cm-1": 1611, "symmetry": "A", "relative_intensity": 6, "raman_active": true, "kinetic_energy": "H 90%", "motion": "bends C₂H₁₀N₂ groups"}, {"frequency_cm-1": 1642, "symmetry": "A", "relative_intensity": 4, "raman_active": true, "kinetic_energy": "H 96%", "motion": "bends C₂H₁₀N₂ groups"}, {"frequency_cm-1": 1670, "symmetry": "A", "relative_intensity": 3, "raman_active": true, "kinetic_energy": "H 97%", "motion": "bends C₂H₁₀N₂ groups"}, {"frequency_cm-1": 1683, "symmetry": "A", "relative_intensity": 0, "raman_active": true, "kinetic_energy": "H 97%", "motion": "bends C₂H₁₀N₂ groups"}, {"frequency_cm-1": 1729, "symmetry": "A", "relative_intensity": 0, "raman_active": true, "kinetic_energy": "H 97%", "motion": "bends C₂H₁₀N₂ groups"}, {"frequency_cm-1": 2779, "symmetry": "A", "relative_intensity": 11, "raman_active": true, "kinetic_energy": "H 90%", "motion": "stretches N–H antisymmetrically"}, {"frequency_cm-1": 2834, "symmetry": "A", "relative_intensity": 100, "raman_active": true, "kinetic_energy": "H 94%", "motion": "stretches N–H"}, {"frequency_cm-1": 2915, "symmetry": "A", "relative_intensity": 52, "raman_active": true, "kinetic_energy": "H 92%", "motion": "stretches N–H"}, {"frequency_cm-1": 2980, "symmetry": "A", "relative_intensity": 46, "raman_active": true, "kinetic_energy": "H 92%", "motion": "stretches N–H antisymmetrically"}, {"frequency_cm-1": 3047, "symmetry": "A", "relative_intensity": 0, "raman_active": true, "kinetic_energy": "H 95%", "motion": "stretches C–H symmetrically"}, {"frequency_cm-1": 3059, "symmetry": "A", "relative_intensity": 1, "raman_active": true, "kinetic_energy": "H 95%", "motion": "stretches C–H symmetrically"}, {"frequency_cm-1": 3103, "symmetry": "A", "relative_intensity": 0, "raman_active": true, "kinetic_energy": "H 90%", "motion": "stretches C–H antisymmetrically"}, {"frequency_cm-1": 3122, "symmetry": "A", "relative_intensity": 31, "raman_active": true, "kinetic_energy": "H 94%", "motion": "stretches N–H"}, {"frequency_cm-1": 3127, "symmetry": "A", "relative_intensity": 2, "raman_active": true, "kinetic_energy": "H 90%", "motion": "stretches C–H antisymmetrically"}, {"frequency_cm-1": 3231, "symmetry": "A", "relative_intensity": 26, "raman_active": true, "kinetic_energy": "H 94%", "motion": "stretches N–H"}, {"frequency_cm-1": 3349, "symmetry": "A", "relative_intensity": 64, "raman_active": true, "kinetic_energy": "H 94%", "motion": "stretches O–H"}, {"frequency_cm-1": 3354, "symmetry": "A", "relative_intensity": 5, "raman_active": true, "kinetic_energy": "H 94%", "motion": "stretches O–H"}, {"frequency_cm-1": 3530, "symmetry": "A", "relative_intensity": 24, "raman_active": true, "kinetic_energy": "H 94%", "motion": "stretches O–H"}, {"frequency_cm-1": 3542, "symmetry": "A", "relative_intensity": 15, "raman_active": true, "kinetic_energy": "H 94%", "motion": "stretches O–H"}]}, "ground_state": {"method": "r²SCAN+U+rVV10", "program": "dft", "energy_above_hull_meV_per_atom": 42, "magnetic_order": "ferrimagnetic"}, "notes_on_the_results": {"notes": ["The Born charges, as means over directions and each element's atoms, are −0.88 for N, 0.45 for H, 2.29 for Mn, 0.34 for C, 3.43 for P and −1.66 for O. A line's dipole needn't follow from the mean Born charges, since their principal values run from −0.11 to 1.66 for H, from 0.10 to 0.71 for C and from −2.81 to −0.79 for O.", "The remaining notes are on the crystal's structure and ground state.", "Its opposed Mn moments are equal, as in an antiferromagnet, and it counts as ferrimagnetic only because no symmetry relates their sites."]}, "run_times": {"this_property": ["r²SCAN+U+rVV10 finite-difference Γ-point phonons with their ground state (32 atoms, 40 k-points, spin-polarised): 33 min on 16 vCPUs (Intel Xeon).", "r²SCAN+U+rVV10 single point with Berry-phase polarisation, 193 runs (32 atoms, 60 k-points, spin-polarised): 9 to 68 s each on 16 vCPUs, summing to 63 min.", "HSE06 single point (32 atoms, 12 k-points, spin-polarised): 71 s on 16 vCPUs (Intel Xeon).", "HSE06 DFPT permittivity and Born charges with their ground state (32 atoms, 12 k-points, further k-points of its own for the field's response, spin-polarised): 9.2 min on 16 vCPUs (Intel Xeon).", "Together these used 28 vCPU-hours."]}}